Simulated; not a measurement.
{"title": "HF breaking the last Sn–O back bond of (*O)SnF₃, on α-cristobalite SiO₂(101) with 4.9 single silanols per nm² (after 2 HF)", "sort": "cleavage of the last back bond", "process": "chemical etching, by neutral molecules or atoms in a vacuum, with no ions, light or solvent", "equation": "(*O)SnF₃ + HF(g) → *OH + SnF₄(g)", "notation": "A star marks an atom that is bound to the rest of the solid, a dot a dangling bond, and (g) one molecule or atom in the gas.", "surface": "α-cristobalite SiO₂(101) with 4.9 single silanols per nm². Sn took the place of the reacting Si atom. On the reacting Sn atom, F took the place of OH. The surface had already been through (*O)₃SnF + HF(g) → (*O)₂SnF₂···*OH. Then came (*O)₂SnF₂ + HF(g) → (*O)SnF₃···*OH. Each earlier step gave the lowest such product that a search found, whatever its barrier. The reacting atom also has a dative bond to *OH, which the step's equation leaves out. The reacting atom also has a dative bond to *OH, which the step's equation leaves out.", "molecules": ["HF, hydrogen fluoride"], "series": [{"series": "A molecule breaks one of a surface atom's bonds (the proton's relay: none; the surface: α-cristobalite SiO₂(101) with 4.9 single silanols per nm²; the site: 1; the bond: to *O (a back bond); the atom's end groups: F₃; the atom's bonds to the solid: 1; the earlier steps: 2 × HF; the reacting element: Sn)", "what_changes": "the etchant", "here": "HF"}, {"series": "A molecule breaks one of a surface atom's bonds (the etchant: HF; the surface: α-cristobalite SiO₂(101) with 4.9 single silanols per nm²; the site: 1; the bond: to *O (a back bond); the atom's end groups: F₃; the atom's bonds to the solid: 1; the earlier steps: 2 × HF; the reacting element: Sn)", "what_changes": "the proton's relay", "here": "none"}, {"series": "A molecule breaks one of a surface atom's bonds (the etchant: HF; the proton's relay: none; the surface: α-cristobalite SiO₂(101) with 4.9 single silanols per nm²; the site: 1; the bond: to *O (a back bond); the atom's end groups: F₃; the atom's bonds to the solid: 1; the earlier steps: 2 × HF)", "what_changes": "the reacting element", "here": "Sn"}, {"series": "A molecule breaks one of a surface atom's bonds (the etchant: HF; the proton's relay: none; the surface: α-cristobalite SiO₂(101) with 4.9 single silanols per nm²; the site: 1; the atom's end groups at first: F; the reacting element: Sn; the kind of bond: one to the solid; the earlier steps' gas: HF)", "what_changes": "the number of earlier steps on that atom", "here": "2, (*O)SnF₃, bond to *O (a back bond)"}], "method": {"slab": "The slab was cut from the bulk crystal, with two sheets of tetrahedra. Its lowest layers are held at the bulk's places, and their cut bonds are capped with H. Its top was annealed with the learned potential PET-MAD-S 1.6, and r²SCAN+rVV10 then chose among several forms. For this record DFT relaxed all but the 40 held atoms of the slab's 115 (SnSi₃₁H₁₇O₆₃F₃), in a periodic cell of 12.86 by 12.86 Å at 99° (1.63 nm²) that is 25 Å high. The cell's sides and the held atoms' places were set beforehand, with our DFT code, another plane-wave PAW code.", "dft": "Plane-wave PAW DFT in VASP 6.6.1, with a cutoff of 500 eV, the Γ point alone, Gaussian smearing of 0.01 eV and a dipole correction. Each gas is one molecule in a box, at the same cutoff. The PAW datasets are VASP's F_GW_new, H_GW, O_GW_new, Si and Sn_d, whose projectors are applied in real space on slabs. Structures were converged on r²SCAN+rVV10's own forces, to 0.03 eV/Å unless a doubt says otherwise, by our optimiser, in which a learned potential only chooses the next point. Each energy is then a single point from a fresh start, with its total moment held at a whole number. Where a closed shell on a slab had orbitals that polarise easily, or a narrow gap, a start with opposed moments was tried too, and a triplet if that won, if the gap was narrow or, in r²SCAN+rVV10, if one atom had filled and empty levels close together. A molecule with a small gap was tried at other total moments. Other methods began from r²SCAN+rVV10's moments, and on a slab kept an open shell's total. The lowest state is given, and that search can miss a lower one. The values in HSE06-D3(BJ), rev-vdW-DF2 and RPBE are such single points on r²SCAN+rVV10's structures, and not those methods' own minima or saddles. RPBE has no dispersion term, so can put a state that dispersion binds, as it does a large adsorbed molecule, far too high. Short launches in RPBE start each run, seed its spins, and print the charges of r²SCAN+rVV10's orbitals, which they then hold still. Their energies and forces, of which VASP can warn, aren't used. HSE06's exact exchange is on VASP's coarser grid (PRECFOCK = Fast), which by an estimate puts about 1% of such cases off by 0.02 to 0.05 eV, or over 10% of a small value.", "search": "Paths were searched with the potential PET-MAD (PET-MAD-S 1.6, learned from r²SCAN without spin), with D3(BJ) added. From 1 choice of reacting atoms it relaxed 179 poses with the bonds half made, tried to climb from 33 of them to saddles, and drove the bonds from 16 other starts, and found 43 paths, repeats included. 5 of the lowest paths were then tried in DFT. The record gives one that runs downhill from the gas if there is one, and otherwise the lowest, preferring those without side reactions. Each saddle has a negative curvature in DFT, and was followed down on both sides. A lower path, or another reaction altogether, may exist. Any barrier between the gas and the path's start wasn't searched for in DFT. Beside those counts, a second search from 40 new starts, with another learned potential, offered DFT one further path. The lowest product was also sought by a second search, from new starts.", "clusters": "A value “on a cluster” is the slab's in HSE06-D3(BJ), plus the named method's less HSE06-D3(BJ)'s on H12F4O3Si3Sn, which is cut from each structure around the reacting atoms, with H on its 9 cut bonds. A gas is its own cluster. Those runs are PySCF's, all-electron and scalar-relativistic (X2C), with density fitting and no counterpoise correction. The functionals are in x2c-TZVPPall with added diffuse functions, and the VV10 and rVV10 terms are evaluated on densities that were converged without them. Whatever the cluster leaves out, such as most of a molecule's binding by dispersion, stays the hybrid's. As a test of the cut, the change from r²SCAN+rVV10 to HSE06-D3(BJ) in the barrier differs by 0.04 eV between cluster and slab, or 4% of that value. In six steps of deposition, ωB97M-V's values on a cluster lay a mean 0.07 eV (6%) from its values on the whole slab in our DFT code, mostly binding more, and 0.19 eV (25%) for one adsorption.", "zero_point_terms": "They are harmonic, from the vibrations of 14 atoms at and around the reacting bonds, with all the others held. DFT's are from central differences of 0.03 Å, which soften the turning of an X–H, so that a free H₂'s or HF's reads up to about 200i cm⁻¹. "}, "known_errors": ["Where 17 saddles from the same search were set against experiments, mostly for small molecules on silicon and metals, r²SCAN+rVV10's energy from the gas was off by 0.38 eV on average (70% of their mean size), and too low in 16. Against seven measured activation energies of eliminations from silanes, halodisilanes and germanes in the gas, r²SCAN+rVV10 with zero-point terms was off by 0.18 eV on average (8%), and missed our mark on the changes between like reactions (0.28 eV off, or about 100% of their mean size). On those molecules ωB97M-V (7%) and CCSD(T) (5%) met our marks. The highest step of one atom's removal didn't predict the measured activation energies of eight whole etches of Si and SiO₂, and missed our mark. Three of those, all by halogens or their atoms, had a stage for which no path to a stable product was found, and the other five were off by 0.8 eV on average (about 80%). These checks, and any counts of repeated searches, are from calculations in our DFT code, another code. The quickest 26 of 28 steps that were searched afresh in both codes had the same sort of outcome, though in one a search found only a part of the path. Their r²SCAN+rVV10 barriers and other energies differed by a mean 0.018 eV (under 2%), and by at most 0.05 eV but for two reaction energies (0.13 and 0.28 eV), whose searches probably found different products. The other 2 weren't compared.", "In a random 44 steps with a whole barrier, a harder search from another seed moved that by a mean 0.04 eV (3%), and lowered no highest saddle by over 0.05 eV, but in two it found only a barrier 0.3 or 0.5 eV (5 or 48%) higher. Of eight with a partial or stray path, it lowered one by 1.05 eV (75% of those barriers' mean). Of 11 with no barrier, it gave a saddle in one. ", "Energies are electronic ones, extrapolated to no smearing, with no zero-point, thermal or entropy terms and no spin–orbit coupling. They hold for this slab and coverage, and the slab's size wasn't varied for this case.", "A surface that earlier steps prepared may not be in its lowest form. "], "reacting_bonds": {"mechanism_searched": "The reacting Sn atom gains F, and the O atom from which it parts gains H.", "site_and_mechanism": "directly", "bonds_to_form": ["Sn81–F116", "O78–H117"], "bonds_to_break": ["F116–H117", "Sn81–O78"], "bonds_free_to_break_or_stay": ["Sn81–O57", "Sn81–O85"]}, "outcome": "Three saddles were found on the path. The step's largest rise is from the adsorbed complex to the products apart.", "values": [{"quantity": "barrier", "definition": "The energy of saddle 3 less that of the adsorbed complex. It's the path's largest rise from a minimum to a later saddle. The path itself starts 0.35 eV above the latter, and no barrier between those two was calculated. Each method takes its own largest such value, among the sound states that it calculated, so in HSE06-D3(BJ), RPBE and ωB97M-V on a cluster it's from the adsorbed complex to saddle 2.", "eV": {"r²SCAN+rVV10": 0.84, "HSE06-D3(BJ)": 0.98, "rev-vdW-DF2": 0.8, "RPBE": 1.01, "ωB97M-V on a cluster": 0.93}, "agreement": "The slab's 3 methods with dispersion span 0.18 eV, or 21% of r²SCAN+rVV10's value.", "zero_point_term_to_add_eV": {"r²SCAN+rVV10": 0.01}}, {"quantity": "saddle's energy from the gas", "definition": "The energy of saddle 3 less that of the reactants apart. It's negative where the saddle lies below the gas's level. Each method takes its own largest such value, among the sound states that it calculated, so in HSE06-D3(BJ), RPBE and ωB97M-V on a cluster it's from the reactants apart to saddle 2.", "eV": {"r²SCAN+rVV10": 0.14, "HSE06-D3(BJ)": 0.34, "rev-vdW-DF2": 0.19, "RPBE": 0.63, "ωB97M-V on a cluster": 0.33}, "agreement": "The slab's 3 methods with dispersion agree on the sign, and span 0.20 eV, or 143% of r²SCAN+rVV10's value. RPBE, without dispersion, has the same sign as r²SCAN+rVV10.", "zero_point_term_to_add_eV": {"r²SCAN+rVV10": 0.09}}, {"quantity": "reverse barrier", "definition": "The energy of saddle 2 less that of intermediate 3. It's the largest such rise on the way back from the path's end. Each method takes its own largest such value, among the sound states that it calculated, so in HSE06-D3(BJ) and RPBE it's from the path's end to saddle 2.", "eV": {"r²SCAN+rVV10": 0.28, "HSE06-D3(BJ)": 0.35, "rev-vdW-DF2": 0.27, "RPBE": 0.52, "ωB97M-V on a cluster": 0.37}, "agreement": "The slab's 3 methods with dispersion span 0.08 eV, or 29% of r²SCAN+rVV10's value.", "zero_point_term_to_add_eV": {"r²SCAN+rVV10": -0.08}}, {"quantity": "largest rise", "definition": "Each method's own largest rise from one state to a later one, between the reactants and the products, among the states that it calculated. In r²SCAN+rVV10 it's from the adsorbed complex to the products apart.", "eV": {"r²SCAN+rVV10": 1.83, "HSE06-D3(BJ)": 1.68, "rev-vdW-DF2": 1.42, "RPBE": 1.01, "ωB97M-V on a cluster": 1.75}, "agreement": "The slab's 3 methods with dispersion span 0.41 eV, or 22% of r²SCAN+rVV10's value.", "zero_point_term_to_add_eV": {"r²SCAN+rVV10": -0.05}}, {"quantity": "adsorption energy", "definition": "The energy of the adsorbed complex less that of the reactants apart. It's negative where the gas binds, before it reacts. Only places near the reacting sites were searched.", "eV": {"r²SCAN+rVV10": -0.7, "HSE06-D3(BJ)": -0.63, "rev-vdW-DF2": -0.61, "RPBE": -0.38, "ωB97M-V on a cluster": -0.6}, "agreement": "The slab's 3 methods with dispersion agree on the sign, and span 0.09 eV, or 13% of r²SCAN+rVV10's value. RPBE, without dispersion, has the same sign as r²SCAN+rVV10.", "zero_point_term_to_add_eV": {"r²SCAN+rVV10": 0.08}}, {"quantity": "reaction energy", "definition": "The energy of the products apart less that of the reactants apart. It's negative where the step releases energy. The surface after was relaxed from this path's end, and may not be in its lowest form.", "eV": {"r²SCAN+rVV10": 1.14, "HSE06-D3(BJ)": 1.05, "rev-vdW-DF2": 0.81, "RPBE": -0.11, "ωB97M-V on a cluster": 1.16}, "agreement": "The slab's 3 methods with dispersion agree on the sign, and span 0.33 eV, or 29% of r²SCAN+rVV10's value. RPBE, without dispersion, has the opposite sign to r²SCAN+rVV10.", "zero_point_term_to_add_eV": {"r²SCAN+rVV10": 0.03}}, {"quantity": "reaction energy to the lowest product found", "definition": "The same equation's energy, to the lowest product of a separate search over sites and conformers, which a learned potential proposed and DFT relaxed. No path to that product was calculated. This case's series take this value. Its route or site: directly. In it O57 is bonded to H115 and Si53; O78 is bonded to H117 and Si54; O85 is bonded to H113 and Si61; H117 is bonded to O78.", "eV": {"r²SCAN+rVV10": 1.04, "HSE06-D3(BJ)": 0.96, "rev-vdW-DF2": 0.73, "RPBE": -0.19}, "agreement": "The slab's 3 methods with dispersion agree on the sign, and span 0.31 eV, or 30% of r²SCAN+rVV10's value. RPBE, without dispersion, has the opposite sign to r²SCAN+rVV10."}, {"quantity": "reaction energy before anything leaves", "definition": "The energy of the path's end less that of the reactants apart.", "eV": {"r²SCAN+rVV10": -0.14, "HSE06-D3(BJ)": -0.01, "rev-vdW-DF2": -0.07, "RPBE": 0.11, "ωB97M-V on a cluster": -0.02}, "agreement": "The slab's 3 methods with dispersion agree on the sign, and span 0.13 eV, or 93% of r²SCAN+rVV10's value. RPBE, without dispersion, has the opposite sign to r²SCAN+rVV10.", "zero_point_term_to_add_eV": {"r²SCAN+rVV10": 0.1}}, {"quantity": "desorption energy of what leaves", "definition": "The energy of the products apart less that of the path's end. It includes the surface's relaxation afterwards, and no barrier to it was searched for.", "eV": {"r²SCAN+rVV10": 1.28, "HSE06-D3(BJ)": 1.06, "rev-vdW-DF2": 0.88, "RPBE": -0.23, "ωB97M-V on a cluster": 1.18}, "agreement": "The slab's 3 methods with dispersion agree on the sign, and span 0.40 eV, or 31% of r²SCAN+rVV10's value. RPBE, without dispersion, has the opposite sign to r²SCAN+rVV10.", "zero_point_term_to_add_eV": {"r²SCAN+rVV10": -0.07}}], "rate_constants": {"about": "log₁₀ of rates in s⁻¹ over one saddle at one site, by harmonic transition-state theory. Each takes its method's energies, and r²SCAN+rVV10's quantum vibrations of the atoms that the zero-point terms cover, with those under 50 cm⁻¹ raised to that. The spread is that of the methods with dispersion. It isn't the whole error, since tunnelling, other paths, anharmonic motion and the other atoms' entropy are left out. None is given where a barrier is too low for the theory, or from a molecule that the method binds by under 3kT. They haven't been checked against measurements, and aren't rates of growth or etching.", "tables": [{"of": "From the gas over saddle 3. It's for a free site and an ideal gas at 1 Torr, and holds while adsorbed molecules mostly desorb again. None is given where they would mostly fill the site. The products lie above this saddle, so the whole step can be far slower. In HSE06-D3(BJ), RPBE and ωB97M-V on a cluster another of the path's rises is larger, so there the step can be slower than this.", "rates": [{"celsius": 25, "log10_per_second": {"r²SCAN+rVV10": null, "HSE06-D3(BJ)": -3.4, "rev-vdW-DF2": -2.0, "RPBE": -5.4, "ωB97M-V on a cluster": -2.5}}, {"celsius": 250, "log10_per_second": {"r²SCAN+rVV10": 0.3, "HSE06-D3(BJ)": -1.0, "rev-vdW-DF2": -0.2, "RPBE": -2.1, "ωB97M-V on a cluster": -0.4}, "spread_in_decades": 1.3}, {"celsius": 600, "log10_per_second": {"r²SCAN+rVV10": 1.2, "HSE06-D3(BJ)": 0.4, "rev-vdW-DF2": 0.9, "RPBE": -0.3, "ωB97M-V on a cluster": 0.7}, "spread_in_decades": 0.8}]}, {"of": "From the adsorbed complex over saddle 3. The molecule can desorb instead, so this doesn't rank gases by how readily they react. The products lie above this saddle, so the whole step can be far slower. In HSE06-D3(BJ), RPBE and ωB97M-V on a cluster another of the path's rises is larger, so there the step can be slower than this.", "rates": [{"celsius": 25, "log10_per_second": {"r²SCAN+rVV10": -2.1, "HSE06-D3(BJ)": -3.3, "rev-vdW-DF2": -1.5, "RPBE": -0.9, "ωB97M-V on a cluster": -1.7}, "spread_in_decades": 1.8}, {"celsius": 250, "log10_per_second": {"r²SCAN+rVV10": 4.2, "HSE06-D3(BJ)": 3.5, "rev-vdW-DF2": 4.5, "RPBE": 4.8, "ωB97M-V on a cluster": 4.4}, "spread_in_decades": 1.0}, {"celsius": 600, "log10_per_second": {"r²SCAN+rVV10": 7.5, "HSE06-D3(BJ)": 7.1, "rev-vdW-DF2": 7.7, "RPBE": 7.9, "ωB97M-V on a cluster": 7.7}, "spread_in_decades": 0.6}]}, {"of": "Backwards from intermediate 3 over saddle 2. The molecule can desorb instead, so this doesn't rank gases by how readily they react. In HSE06-D3(BJ) another of the path's rises is larger, so there the step can be slower than this.", "rates": [{"celsius": 25, "log10_per_second": {"r²SCAN+rVV10": 8.9, "HSE06-D3(BJ)": 8.4, "rev-vdW-DF2": 9.0, "RPBE": null, "ωB97M-V on a cluster": 7.4}, "spread_in_decades": 1.6}, {"celsius": 250, "log10_per_second": {"r²SCAN+rVV10": 10.3, "HSE06-D3(BJ)": 10.0, "rev-vdW-DF2": 10.3, "RPBE": null, "ωB97M-V on a cluster": 9.4}, "spread_in_decades": 0.9}, {"celsius": 600, "log10_per_second": {"r²SCAN+rVV10": 11.0, "HSE06-D3(BJ)": 10.9, "rev-vdW-DF2": 11.1, "RPBE": null, "ωB97M-V on a cluster": 10.5}, "spread_in_decades": 0.6}]}]}, "notes": ["Where two minima follow each other on the path, the saddle between them wasn't located. They can differ in conformation or in bonding."], "states": {"about": "All of these are r²SCAN+rVV10's, unless a key names another method. An atom's number is its place in the cell, and a bonded neighbour is any atom within about 1.3 times the sum of the covalent radii, which at a saddle can be a mere contact. Energies count from the surface before the step, with any arriving gas far away. An imaginary wavenumber is from DFT's curvature along a direction that the optimiser's model gave, so its size is roughly a lower limit. Stiff vibrations are the harmonic ones above 1300 cm⁻¹, of the atoms around the reacting bonds alone. A slab's gap and edges are those of the whole thin slab at its k-points, surface states and underside included, so they aren't the material's own. Where a molecule has no bound empty level, its LUMO is a state of its box. The dipole is the whole cell's, and is positive where its positive end is on top. Bader's charges are from VASP's smooth valence density, in basins that critic2 found, and in tests lay up to 0.23 e from those of our DFT code (about 6% of Si's, and 10% of H's). ", "in_order": [{"state": "the surface before the step", "is": "a minimum", "lengths_Å": {"Sn81–O78": 1.97, "Sn81–O57": 2.27, "Sn81–O85": 2.21}, "stiff_vibrations_per_cm": [3478, 3690], "bonded_neighbours_Å": {"O57": "H115 0.97, Si53 1.68, Sn81 2.27", "O78": "Si54 1.60, Sn81 1.97", "Sn81": "F111 1.91, F112 1.92, F114 1.97, O78 1.97, O85 2.21, O57 2.27", "O85": "H113 0.98, Si61 1.68, Sn81 2.21"}, "bader_charges_e": {"O57": -1.46, "O78": -1.49, "Sn81": 2.71, "O85": -1.45}, "gap_eV": {"r²SCAN+rVV10": 5.62, "HSE06-D3(BJ)": 6.84}, "band_edges_from_the_vacuum_eV": {"r²SCAN+rVV10": {"highest_filled": -8.69, "lowest_empty": -3.07}, "HSE06-D3(BJ)": {"highest_filled": -9.62, "lowest_empty": -2.78}}, "dipole_e_Å": -0.77, "angles_deg": {"Sn81–O78–Si54": 149}}, {"state": "the arriving gas", "is": "a molecule of HF", "lengths_Å": {"F116–H117": 0.92}, "stiff_vibrations_per_cm": [4055], "bonded_neighbours_Å": {"F116": "H117 0.92", "H117": "F116 0.92"}, "bader_charges_e": {"F116": -0.77, "H117": 0.77}, "homo_lumo_gap_eV": {"r²SCAN+rVV10": 9.72, "HSE06-D3(BJ)": 10.73}}, {"state": "the adsorbed complex", "is": "a minimum off the path, the lowest that was found with the gas whole, which may lie at another site", "energy_eV": -0.7, "lengths_Å": {"F116–H117": 0.99, "H117–F112": 1.42, "F116–H113": 1.63}, "stiff_vibrations_per_cm": [1387, 2805, 3242, 3669], "bonded_neighbours_Å": {"F112": "Sn81 1.99", "H113": "O85 0.99", "F116": "H117 0.99", "H117": "F116 0.99"}, "bader_charges_e": {"F112": -0.74, "H113": 0.7, "F116": -0.82, "H117": 0.8, "sum over the atoms from the gas": -0.02}, "gap_eV": {"r²SCAN+rVV10": 5.32, "HSE06-D3(BJ)": 6.55}, "dipole_e_Å": -0.56}, {"state": "the path's start", "is": "a minimum", "energy_eV": -0.35, "lengths_Å": {"Sn81–F116": 3.34, "O78–H117": 2.93, "F116–H117": 0.95, "Sn81–O78": 1.97, "Sn81–O57": 2.24, "Sn81–O85": 2.23}}, {"state": "saddle 1", "is": "a saddle", "energy_eV": -0.27, "lengths_Å": {"Sn81–F116": 2.87, "O78–H117": 2.59, "F116–H117": 0.94, "Sn81–O78": 1.95, "Sn81–O57": 2.31, "Sn81–O85": 2.32}, "angles_deg": {"H117–F116–Sn81": 105, "O78–Sn81–F116": 69, "O57–Sn81–F116": 130, "O85–Sn81–F116": 61, "F116–H117–O78": 94, "Sn81–O78–H117": 91}, "stiff_vibrations_per_cm": [3574, 3624, 3642], "bonded_neighbours_Å": {"O57": "H115 0.97, Si53 1.68, Sn81 2.31", "O78": "Si54 1.61, Sn81 1.95", "Sn81": "F111 1.90, F114 1.95, F112 1.99, O78 1.95, O57 2.31, O85 2.32", "O85": "H113 0.97, Si61 1.66, Sn81 2.32", "F116": "H117 0.94", "H117": "F116 0.94"}, "bader_charges_e": {"O57": -1.46, "O78": -1.45, "Sn81": 2.69, "O85": -1.46, "F116": -0.78, "H117": 0.77}, "gap_eV": {"r²SCAN+rVV10": 5.04, "HSE06-D3(BJ)": 6.28}, "dipole_e_Å": -0.71}, {"state": "intermediate 1", "is": "a minimum", "energy_eV": -0.44, "lengths_Å": {"Sn81–F116": 2.39, "O78–H117": 2.49, "F116–H117": 0.96, "Sn81–O78": 1.93, "Sn81–O57": 2.74, "Sn81–O85": 2.26}}, {"state": "intermediate 2", "is": "a minimum", "energy_eV": -0.46, "lengths_Å": {"Sn81–F116": 2.31, "O78–H117": 2.58, "F116–H117": 0.97, "Sn81–O78": 1.94, "Sn81–O57": 2.9, "Sn81–O85": 2.25}}, {"state": "saddle 2", "is": "a saddle", "energy_eV": 0.09, "lengths_Å": {"Sn81–F116": 2.28, "O78–H117": 1.15, "F116–H117": 1.23, "Sn81–O78": 2.08, "Sn81–O57": 2.34, "Sn81–O85": 2.31}, "angles_deg": {"H117–F116–Sn81": 72, "O78–Sn81–F116": 62, "O57–Sn81–F116": 124, "O85–Sn81–F116": 64, "F116–H117–O78": 144, "Sn81–O78–H117": 82}, "imaginary_wavenumber_per_cm": 466, "stiff_vibrations_per_cm": [1814, 3450, 3615], "bonded_neighbours_Å": {"O57": "H115 0.97, Si53 1.68, Sn81 2.34", "O78": "H117 1.15, Si54 1.65, Sn81 2.08", "Sn81": "F111 1.90, F114 1.95, F112 1.97, F116 2.28, O78 2.08, O85 2.31, O57 2.34", "O85": "H113 0.98, Si61 1.65, Sn81 2.31", "F116": "H117 1.23, Sn81 2.28", "H117": "O78 1.15, F116 1.23"}, "bader_charges_e": {"O57": -1.43, "O78": -1.46, "Sn81": 2.71, "O85": -1.46, "F116": -0.75, "H117": 0.69}, "gap_eV": {"r²SCAN+rVV10": 4.77, "HSE06-D3(BJ)": 5.99}, "dipole_e_Å": -0.76}, {"state": "intermediate 3", "is": "a minimum", "energy_eV": -0.19, "lengths_Å": {"Sn81–F116": 1.97, "O78–H117": 0.98, "F116–H117": 2.44, "Sn81–O78": 2.15, "Sn81–O57": 2.62, "Sn81–O85": 2.4}, "stiff_vibrations_per_cm": [3433, 3594, 3677], "bonded_neighbours_Å": {"O57": "H115 0.97, Si53 1.66", "O78": "H117 0.98, Si54 1.69, Sn81 2.15", "Sn81": "F111 1.91, F114 1.95, F116 1.97, F112 1.99, O78 2.15, O85 2.40", "O85": "H113 0.98, Si61 1.64, Sn81 2.40", "F116": "Sn81 1.97", "H117": "O78 0.98"}, "bader_charges_e": {"O57": -1.45, "O78": -1.47, "Sn81": 2.73, "O85": -1.49, "F116": -0.72, "H117": 0.72}, "gap_eV": {"r²SCAN+rVV10": 4.92, "HSE06-D3(BJ)": 6.14}, "dipole_e_Å": -0.78}, {"state": "saddle 3", "is": "a saddle", "energy_eV": 0.14, "lengths_Å": {"Sn81–F116": 1.94, "O78–H117": 0.97, "F116–H117": 3.83, "Sn81–O78": 2.8, "Sn81–O57": 2.19, "Sn81–O85": 2.33}, "angles_deg": {"H117–F116–Sn81": 61, "O78–Sn81–F116": 99, "O57–Sn81–F116": 147, "O85–Sn81–F116": 72, "F116–H117–O78": 72, "Sn81–O78–H117": 118}, "stiff_vibrations_per_cm": [3474, 3575, 3702], "bonded_neighbours_Å": {"O57": "H115 0.98, Si53 1.69, Sn81 2.19", "O78": "H117 0.97, Si54 1.65", "Sn81": "F116 1.94, F111 1.94, F114 1.96, F112 1.97, O57 2.19, O85 2.33", "O85": "H113 0.98, Si61 1.67, Sn81 2.33", "F116": "Sn81 1.94", "H117": "O78 0.97"}, "bader_charges_e": {"O57": -1.44, "O78": -1.48, "Sn81": 2.73, "O85": -1.49, "F116": -0.71, "H117": 0.69}, "gap_eV": {"r²SCAN+rVV10": 4.75, "HSE06-D3(BJ)": 5.97}, "dipole_e_Å": -0.59}, {"state": "the path's end", "is": "a minimum", "energy_eV": -0.14, "lengths_Å": {"Sn81–F116": 1.93, "O78–H117": 0.97, "F116–H117": 3.61, "Sn81–O78": 3.32, "Sn81–O57": 2.19, "Sn81–O85": 2.32}, "stiff_vibrations_per_cm": [3156, 3593, 3735], "bonded_neighbours_Å": {"O57": "H115 1.00, Si53 1.67, Sn81 2.19", "O78": "H117 0.97, Si54 1.63", "Sn81": "F116 1.93, F111 1.94, F112 1.95, F114 1.96, O57 2.19, O85 2.32", "O85": "H113 0.98, Si61 1.69, Sn81 2.32", "F116": "Sn81 1.93", "H117": "O78 0.97"}, "bader_charges_e": {"O57": -1.46, "O78": -1.49, "Sn81": 2.72, "O85": -1.45, "F116": -0.72, "H117": 0.69}, "gap_eV": {"r²SCAN+rVV10": 5.06, "HSE06-D3(BJ)": 6.3}, "dipole_e_Å": -0.64}, {"state": "the surface after the step", "is": "a minimum", "lengths_Å": {"O78–H117": 0.97}, "stiff_vibrations_per_cm": [3659, 3707, 3825], "bonded_neighbours_Å": {"O57": "H115 0.97, Si53 1.61", "O78": "H117 0.97, Si54 1.62", "O85": "H113 0.96, Si61 1.65", "H117": "O78 0.97"}, "bader_charges_e": {"O57": -1.49, "O78": -1.52, "O85": -1.45, "H117": 0.71}, "gap_eV": {"r²SCAN+rVV10": 6.49, "HSE06-D3(BJ)": 7.51}, "band_edges_from_the_vacuum_eV": {"r²SCAN+rVV10": {"highest_filled": -7.98, "lowest_empty": -1.48}, "HSE06-D3(BJ)": {"highest_filled": -8.9, "lowest_empty": -1.4}}, "dipole_e_Å": 0.06}, {"state": "the leaving gas", "is": "a molecule of SnF₄", "lengths_Å": {"Sn81–F116": 1.89}, "bonded_neighbours_Å": {"Sn81": "F112 1.89, F111 1.89, F114 1.89, F116 1.89", "F116": "Sn81 1.89"}, "bader_charges_e": {"Sn81": 2.67, "F116": -0.67}, "homo_lumo_gap_eV": {"r²SCAN+rVV10": 6.33, "HSE06-D3(BJ)": 7.86}}]}, "structures": {"about": "Positions in Å of the reacting groups and the atoms that hold them, with the vacuum along +z. The minima and saddles are r²SCAN+rVV10's. The slab is periodic in its plane, so two bonded atoms may be printed a cell apart.", "the path's start": "Si53 6.36 9.92 11.31; Si54 2.56 13.10 11.30; O57 5.48 11.31 11.65; Si61 7.42 14.25 11.85; O78 3.65 13.19 12.47; Sn81 4.89 12.18 13.62; O85 6.26 13.82 12.98; F111 6.48 11.51 14.44; F112 4.02 12.91 15.18; H113 5.79 14.59 13.40; F114 3.99 10.44 13.81; H115 5.33 11.92 10.91; F116 4.74 15.44 14.38; H117 3.95 15.71 13.92", "saddle 1": "Si53 6.36 9.98 11.33; Si54 2.58 13.17 11.30; O57 5.50 11.38 11.64; Si61 7.49 14.22 11.80; O78 3.77 13.41 12.35; Sn81 4.72 12.28 13.62; O85 6.41 13.72 12.96; F111 6.04 12.11 14.97; F112 3.19 12.61 14.84; H113 6.26 14.40 13.64; F114 4.24 10.39 13.66; H115 5.59 12.07 10.96; F116 4.66 15.01 14.50; H117 4.05 15.45 13.92", "saddle 2": "Si53 6.36 9.99 11.33; Si54 2.55 13.18 11.32; O57 5.49 11.40 11.62; Si61 7.52 14.17 11.78; O78 3.80 13.41 12.38; Sn81 4.84 12.21 13.72; O85 6.52 13.60 12.96; F111 6.19 11.93 15.02; F112 3.21 12.32 14.82; H113 6.20 14.30 13.57; F114 4.40 10.31 13.61; H115 5.67 12.10 10.98; F116 4.61 14.42 14.23; H117 4.02 14.21 13.16", "saddle 3": "Si53 6.61 9.89 11.39; Si54 2.83 13.10 11.34; O57 5.61 11.09 12.04; Si61 7.68 14.05 11.77; O78 4.32 13.33 11.99; Sn81 5.43 11.84 14.09; O85 6.77 13.42 13.02; F111 7.14 11.06 14.56; F112 3.54 12.39 14.20; H113 6.89 13.90 13.86; F114 4.66 10.11 14.58; H115 5.26 11.83 11.50; F116 5.77 13.29 15.34; H117 4.77 14.15 11.75", "the path's end": "Si53 6.52 9.84 11.38; Si54 2.65 13.05 11.24; O57 5.74 11.10 12.15; Si61 7.53 14.09 11.76; O78 3.95 12.97 12.23; Sn81 6.24 11.61 14.22; O85 6.49 13.56 12.98; F111 8.17 11.78 14.21; F112 4.32 11.35 14.40; H113 6.54 14.11 13.78; F114 6.45 9.80 14.93; H115 4.93 11.65 11.94; F116 6.14 13.07 15.49; H117 4.52 13.74 12.32"}, "run_times": ["search for the lowest product with the learned potential PET-MAD and D3(BJ), 5 runs (113 to 117 atoms): 229 to 759 s each on 16 vCPUs (AMD EPYC, Intel Xeon).", "relaxations with the learned potential PET-MAD and D3(BJ) (115 atoms): 747 s on 8 vCPUs (AMD EPYC).", "search for the step's paths with the learned potential PET-MAD and D3(BJ) (117 atoms): 4,233 s on 16 vCPUs (AMD EPYC).", "starts for a second search with the learned potential PET-MAD and D3(BJ) (117 atoms): 520 s on 8 vCPUs (AMD EPYC).", "searches for saddles and their ends with a learned potential, and not DFT (117 atoms): 123 s on one shared H100.", "single points on a second search's paths with the learned potential PET-MAD and D3(BJ) (117 atoms): 269 s on 4 vCPUs (AMD EPYC).", "first guesses at the step's saddles with the learned potential PET-MAD and D3(BJ) (117 atoms): 324 s on 16 vCPUs (Intel Xeon).", "relaxations with a learned potential, and not DFT (112 atoms): 40 s on one shared H100.", "checks of the proposed structures with the learned potential PET-MAD and D3(BJ) (117 atoms): 46 s on 8 vCPUs (AMD EPYC).", "single points of a molecule or a capped cluster in HSE06-D3(BJ), ωB97M-V, r²SCAN+rVV10, in a triple-zeta basis, in PySCF, 7 runs (21 to 23 atoms): 167 to 304 s each on 16 vCPUs (AMD EPYC).", "single points of a molecule or a capped cluster in HSE06-D3(BJ), ωB97M-V, r²SCAN+rVV10, in a triple-zeta basis, in PySCF, 3 runs (2 to 18 atoms): 10 to 71 s each on 8 vCPUs (AMD EPYC)."]}